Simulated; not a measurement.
{"formula": "Rb6HgF12", "space_group": "R-3", "property": "relaxed structure and formation energy", "method": {"name": "r²SCAN", "program": "dft", "known_error": "On oxides and halides in our tests, it missed measured formation enthalpies by 0.07 eV per atom and volumes by 1% on average. Its competing phases and elements may have used any of our builds. Put on one zero, their energies agreed within 0.13 meV per atom in nine of ten, but about one magnetic run in fifty ended in another state."}, "notes": ["The values with spin–orbit coupling rest on a further run, with no atom moved and the spins started along c. All the others leave it out.", "The hull is built from a list of measured and predicted phases of these elements, in the same method. Most of those were relaxed by a learned potential and then loosely by DFT, which in a few left the potential's cell as it was.", "The states at the Fermi level are averaged over about 0.1 eV.", "A label such as F1 counts that element's sites, in the structure's order.", "The formation energy is relative to bcc Rb, solid Hg and F₂ molecules.", "Our list of phases has no other structure of this formula, so none was compared.", "Without a U, r²SCAN can turn an insulating oxide or halide with moments into a metal.", "r²SCAN can give a metal moments that are too large, or that the real one lacks, and can choose the wrong order."], "caution": "Some of these results are doubtful; see the notes after them.", "structure": {"cell": {"a": 11.642, "c": 10.789}, "sites": [["Rb", "18f", 0.0588, 0.486, 0.3218], ["Hg", "3a", 0, 0, 0], ["F", "18f", 0.0368, 0.176, 0.8933], ["F", "18f", 0.0642, 0.4915, 0.0533]], "relaxed_in": "r²SCAN", "before_relaxation": {"source": "a calculated one from the Alexandria database", "space_group": "R-3", "cell": {"a": 11.801, "c": 11.003}, "sites": [["Rb", "18f", 0.0644, 0.4834, 0.3199], ["Hg", "3a", 0, 0, 0], ["F", "18f", 0.0416, 0.1744, 0.8952], ["F", "18f", 0.0698, 0.4892, 0.0564]]}}, "values": {"formation_energy_eV_per_atom": -2.137, "energy_above_hull_meV_per_atom": 64, "cohesive_energy_eV_per_atom": 2.95, "band_gap_eV": 0.0, "states_at_fermi_level_per_eV_per_atom": 0.58, "unenhanced_sommerfeld_coefficient_mJ_per_K2_per_mol_of_atoms": 1.38, "density_g_per_cm3": 3.7, "volume_Å3_per_atom": 22.22, "magnetic_order": "ferromagnetic", "kind_of_order_is_decided_in_this_method": false, "net_moment_μB_per_formula_unit": 2.0, "formation_energy_with_spin_orbit_eV_per_atom": -2.14, "band_gap_with_spin_orbit_eV": 0.0, "states_at_fermi_level_with_spin_orbit_per_eV_per_atom": 0.54, "dimensions_of_bonding": 3, "is_polar": false, "nearest_neighbours_Å": {"F–F": 1.97, "Hg–F": 2.2, "Rb–F": 2.75}, "neighbours": {"Rb": "7 F at 2.75 to 2.90 Å", "Hg": "6 F at 2.20 Å [HgF₆ octahedron, angles 85 to 95°]", "F1": "1 Hg at 2.20 Å and 3 Rb (1 at 2.75, 1 at 2.76 and 1 at 2.85 Å)", "F2": "1 F at 1.97 Å and 4 Rb (1 at 2.80, 2 at 2.84 and 1 at 2.90 Å)"}, "shortest_distances_of_other_pairs_Å": {"Rb–Hg": 3.99, "Rb–Rb": 3.99}, "lowest_mixture_of_other_formulas": [{"formula": "Rb2HgF6", "space_group": "P-3m1", "share_of_atoms": 0.474, "formation_energy_eV_per_atom": -2.011, "structure_is_from": "OQMD"}, {"formula": "RbF2", "space_group": "I4/mmm", "share_of_atoms": 0.316, "formation_energy_eV_per_atom": -2.038, "structure_is_from": "Alexandria"}, {"formula": "RbF", "space_group": "Fm-3m", "share_of_atoms": 0.21, "formation_energy_eV_per_atom": -2.87, "structure_is_from": "the Materials Project"}], "energy_above_that_mixture_meV_per_atom": 64}, "notes_on_the_results": {"notes": ["DFT reaches this structure both by itself and after a learned potential has taken the relaxation's first steps. No distortion of lower symmetry was looked for, except any that an order of spins or orbitals brings, so the crystal may be unstable against one.", "The magnetic order is undecided, since the lowest states are too close to rank with confidence.", "Its largest moments lie on anions, and r²SCAN could have missed a gap that needs a distortion, or an order of the orbitals or charges.", "Its Fermi level lies less than 0.1 eV above a gap of about 0.6 eV, with 1 electron between them for every 19 atoms, and less than 0.1 eV below a gap of about 0.3 eV, with 1 hole between them for every 19 atoms."]}, "run_times": {"relaxation_and_ground_state": ["The learned potential PET-MAD, first guess at the structure, which DFT may not use (19 atoms): 14 s on 4 vCPUs (Intel Xeon).", "r²SCAN single point, 3 runs (19 atoms): from 16 s (81 k-points, light settings) to 18 s (3×3×3 k-mesh, spin-polarised) on 4 vCPUs, summing to 51 s.", "r²SCAN single point, 14 runs (spin-polarised): from 7 s (19 atoms, 100 k-points, light settings) to 6.2 min (76 atoms, 72 k-points) on 16 vCPUs, summing to 11 min.", "r²SCAN relaxation, 3 runs (spin-polarised): from 27 s (19 atoms, 54 k-points, 10 steps) to 3.4 min (76 atoms, 24 k-points, 3 steps) on 16 vCPUs (Intel Xeon), summing to 5.0 min.", "r²SCAN single point with band energies, 2 runs (19 atoms, 250 k-points, spin-polarised): 27 s (bands at 18 k-points) and 42 s (bands at 108 k-points) on 16 vCPUs (Intel Xeon).", "r²SCAN single point with density of states (19 atoms, 54 k-points, 432-point k-mesh for the density of states, spin-polarised): 24 s on 16 vCPUs (Intel Xeon).", "r²SCAN+SOC single point with density of states (19 atoms, 54 k-points, 432-point k-mesh for the density of states): 4.0 min on 16 vCPUs (Intel Xeon).", "Together these used 5.8 vCPU-hours."]}}